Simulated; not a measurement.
{"material": "amorphous B₄₅C₃₇H₁₈ at 2.397 g/cm³", "family": "covalent amorphous films", "design": {"base": "B", "second": "H", "second_percent": 18, "third": "C", "third_percent": 37, "fourth": null, "fourth_percent": 0, "packing": 93}, "nominal_atomic_percent": {"B": 45.0, "C": 37.0, "H": 18.0}, "method": "One cell of this glass, which learned potentials quenched from the melt and DFT then relaxed. One cell's values scatter about the glass's. Springs hindered gas molecules from forming while it was hot, and where there is Si they also hinder any O from bonding to C or H. The density is an input. So fast a quench leaves far more dangling bonds than a real film has, and the composition may really crystallise or unmix. VASP then calculated the cells in r²SCAN+rVV10 at one k-point, without spin. A cell counts as relaxed if no force is over 0.15 eV/Å. A learned potential proposes how the ions follow a strain or a field, and directions in which it slides are pinned. That can leave one cell's modulus a fifth too high. The moduli are Voigt's averages, an upper bound. Neighbours are counted within 0.4 Å of the sum of their covalent radii but not across four-membered rings, and their means are over the atoms other than hydrogen. The mean bond length averages each kind of bond's median, and leaves out bonds to hydrogen. The formation energy is from the elements' crystals and molecules, whose runs had their own cutoff and k-meshes, with no correction. The electrons' responses are plain r²SCAN's. The spectrum is of independent electrons on a finer mesh, with the empty bands raised by HSE06's shift. The index is at 633 nm, from ε∞ in a finite field, with that spectrum's dispersion. A defect's absorption can pull a cell's index below √ε∞.", "check_against_measurements": {"summary": "Against measurements on deposited films, at their measured densities, this method's mean error, and its root-mean-square error in a change, were: Young's modulus 15% high and 31% (9 cases, and 4 with no value); index 31% high and 76% (10 cases, and 7 with no value); dielectric constant κ 4% low and 23% (13 cases, and 1 with no value). Over amorphous materials of all sorts, they were 1% high and 2% for 50 bond lengths, and 1% high and 13% for 53 coordination numbers. The index did no better than predicting no change. No formation energy or thermal conductivity was compared.", "properties": {"Young's modulus": {"bar": "missed, with an error in a change of 31%, against a bar of 22% and 143% for predicting no change", "least_change_taken_as_resolved": "37%"}, "dielectric constant κ": {"bar": "missed, with an error in a change of 23%, against a bar of 15% and 40% for predicting no change", "least_change_taken_as_resolved": "27%"}, "mean bond length": {"bar": "missed, with an error in a change of 2.7% among films, against a bar of 2% and 22% for predicting no change", "least_change_taken_as_resolved": "4%"}, "mean coordination number": {"bar": "missed, with an error in a change of 13% (15% among films), against a bar of 10% and 69% for predicting no change", "least_change_taken_as_resolved": "17%"}}, "failed": {"refractive index": "an error in a change of 76%, against a bar of 3.5% and 18% for predicting no change"}}, "atoms_in_the_cell": {"B": 50, "C": 41, "H": 20}, "density_g_per_cm3": 2.397, "youngs_modulus_gpa": 320.987, "mean_coordination": 4.582, "mean_bond_length_angstrom": 1.648, "formation_energy_ev_per_atom": 0.307, "pressure_gpa": 11.083, "bulk_modulus_gpa": 216.997, "shear_modulus_gpa": 128.04, "hse06_gap_between_levels_at_gamma_ev": 0.685, "failures": ["It gave no response to a field. Its ε∞ was very uneven or far too large, as a level in the gap can make it, and is left out."], "structure_from_the_learned_potential": {"cubic_cell_side_angstrom": 9.002, "positions_angstrom": {"B": [[5.123, 6.64, 5.807], [7.453, 4.63, 6.947], [5.455, 6.789, 2.625], [8.257, 7.826, 2.549], [0.806, 4.882, 1.875], [6.522, 3.166, 6.688], [8.125, 3.079, 7.478], [4.436, 2.731, 6.371], [5.042, 3.53, 4.906], [3.493, 5.987, 0.765], [6.874, 3.686, 2.565], [7.73, 6.523, 6.042], [8.484, 4.549, 4.357], [7.571, 8.581, 8.149], [1.238, 6.233, 4.285], [2.187, 2.051, 6.894], [8.287, 8.121, 6.737], [1.936, 7.194, 8.018], [0.604, 6.181, 5.966], [2.996, 4.616, 8.862], [2.966, 6.315, 4.056], [6.256, 5.962, 8.226], [1.792, 6.314, 1.652], [4.618, 0.505, 2.545], [7.774, 6.873, 7.901], [3.177, 0.393, 7.162], [1.333, 0.919, 3.054], [6.572, 2.637, 4.927], [8.869, 5.733, 8.504], [7.364, 6.301, 2.465], [6.136, 4.578, 4.031], [3.442, 1.472, 4.682], [6.76, 7.808, 1.519], [0.412, 6.469, 2.727], [3.634, 5.857, 7.897], [6.063, 5.443, 0.884], [7.331, 1.708, 6.223], [1.769, 3.215, 1.514], [5.699, 4.626, 7.182], [3.876, 4.773, 2.476], [2.481, 4.751, 1.51], [2.108, 4.94, 7.513], [0.211, 7.823, 5.249], [0.285, 3.753, 6.278], [4.971, 3.674, 3.111], [2.196, 3.296, 8.146], [1.917, 1.601, 8.644], [8.199, 2.163, 4.636], [7.315, 8.202, 5.179], [4.895, 2.326, 1.298]], "C": [[0.914, 1.318, 6.212], [3.515, 1.523, 6.194], [8.391, 0.012, 1.557], [8.722, 0.956, 3.764], [5.0, 5.979, 7.187], [1.048, 6.026, 7.492], [6.392, 6.125, 3.776], [1.932, 8.459, 7.143], [5.864, 2.529, 2.439], [8.839, 3.374, 8.88], [7.029, 0.2, 6.586], [2.488, 2.141, 2.373], [8.635, 4.671, 0.711], [1.059, 2.735, 0.21], [5.32, 8.25, 2.025], [3.854, 7.124, 5.018], [2.975, 0.688, 0.514], [5.234, 3.199, 7.581], [7.338, 4.882, 1.56], [2.35, 8.525, 1.207], [3.967, 0.153, 8.466], [6.513, 6.873, 5.101], [0.776, 8.833, 6.43], [0.54, 5.083, 3.466], [4.708, 0.922, 4.014], [5.624, 2.653, 8.931], [8.482, 5.079, 5.778], [8.363, 8.536, 4.042], [3.627, 1.463, 1.637], [2.118, 7.33, 0.572], [6.631, 7.478, 8.898], [7.536, 3.499, 3.963], [2.36, 2.123, 3.775], [1.934, 7.097, 3.064], [5.443, 2.19, 3.86], [8.403, 0.372, 0.134], [8.806, 2.245, 6.177], [4.753, 5.792, 1.648], [2.149, 8.54, 2.692], [1.838, 3.685, 6.566], [8.721, 1.157, 2.358]], "H": [[3.147, 6.905, 7.509], [8.636, 2.153, 1.959], [3.094, 8.806, 3.169], [4.917, 0.639, 8.521], [8.107, 1.415, 0.096], [6.146, 1.7, 8.766], [2.528, 3.921, 5.752], [1.341, 1.335, 5.217], [4.217, 7.949, 4.423], [3.135, 7.586, 5.703], [5.662, 7.799, 8.541], [6.448, 3.275, 0.255], [3.549, 3.5, 8.631], [5.978, 8.93, 6.693], [5.301, 0.267, 4.636], [3.368, 5.173, 3.701], [4.725, 8.034, 1.156], [4.103, 8.093, 8.591], [0.441, 0.424, 8.778], [1.725, 2.914, 4.154]]}}, "structure_relaxed_by_dft": {"cubic_cell_side_angstrom": 9.002, "positions_angstrom": {"B": [[5.095, 6.671, 5.786], [7.469, 4.634, 6.946], [5.409, 6.77, 2.655], [8.261, 7.764, 2.56], [0.814, 4.876, 1.886], [6.522, 3.212, 6.712], [8.151, 3.093, 7.507], [4.46, 2.719, 6.367], [4.999, 3.49, 4.877], [3.466, 6.022, 0.76], [6.873, 3.667, 2.551], [7.612, 6.394, 6.084], [8.454, 4.581, 4.336], [7.665, 8.558, 8.076], [1.174, 6.345, 4.3], [2.21, 2.04, 6.918], [8.352, 7.968, 6.693], [1.964, 7.201, 8.005], [0.588, 6.189, 6.026], [2.983, 4.647, 8.835], [2.948, 6.325, 4.077], [6.201, 6.029, 8.229], [1.841, 6.287, 1.662], [4.626, 0.517, 2.535], [7.781, 6.825, 7.952], [3.263, 0.36, 7.153], [1.313, 0.945, 3.014], [6.56, 2.708, 4.971], [8.882, 5.756, 8.56], [7.409, 6.227, 2.52], [6.15, 4.548, 4.034], [3.389, 1.436, 4.691], [6.811, 7.913, 1.513], [0.427, 6.476, 2.663], [3.639, 5.875, 7.849], [6.052, 5.382, 0.849], [7.354, 1.713, 6.222], [1.783, 3.233, 1.569], [5.668, 4.627, 7.354], [3.885, 4.696, 2.448], [2.498, 4.742, 1.529], [2.112, 4.965, 7.464], [0.35, 7.876, 5.189], [0.289, 3.757, 6.251], [4.95, 3.656, 3.13], [2.174, 3.345, 8.105], [1.961, 1.641, 8.649], [8.176, 2.194, 4.604], [7.278, 8.206, 5.146], [4.872, 2.311, 1.325]], "C": [[0.932, 1.322, 6.238], [3.538, 1.502, 6.196], [8.278, 8.967, 1.538], [8.668, 0.96, 3.749], [4.997, 5.992, 7.147], [1.027, 6.043, 7.535], [6.365, 6.095, 3.78], [1.993, 8.439, 7.129], [5.856, 2.514, 2.463], [8.871, 3.375, 8.906], [7.078, 0.156, 6.538], [2.404, 2.106, 2.395], [8.644, 4.649, 0.739], [1.107, 2.748, 0.231], [5.318, 8.235, 2.055], [3.85, 7.171, 5.004], [2.983, 0.67, 0.499], [5.229, 3.175, 7.621], [7.331, 4.885, 1.556], [2.386, 8.516, 1.198], [4.009, 0.14, 8.471], [6.49, 6.871, 5.095], [0.834, 8.818, 6.392], [0.516, 5.122, 3.466], [4.674, 0.919, 4.015], [5.635, 2.618, 8.976], [8.491, 5.098, 5.759], [8.36, 8.502, 4.045], [3.602, 1.464, 1.651], [2.222, 7.303, 0.561], [6.664, 7.483, 8.93], [7.549, 3.506, 3.936], [2.279, 2.061, 3.824], [1.896, 7.132, 3.082], [5.395, 2.213, 3.896], [8.439, 0.354, 0.108], [8.816, 2.26, 6.169], [4.757, 5.781, 1.602], [2.111, 8.555, 2.67], [1.83, 3.718, 6.532], [8.628, 1.132, 2.349]], "H": [[3.081, 6.823, 7.282], [8.509, 2.126, 1.932], [3.054, 8.82, 3.144], [4.954, 0.642, 8.562], [8.12, 1.394, 0.052], [6.185, 1.675, 8.843], [2.513, 3.859, 5.692], [1.308, 1.345, 5.222], [4.212, 7.972, 4.363], [3.145, 7.693, 5.685], [5.773, 7.966, 8.534], [6.449, 3.262, 0.301], [3.583, 3.566, 8.69], [6.02, 8.91, 6.678], [5.291, 0.268, 4.631], [3.269, 5.167, 3.754], [4.747, 8.018, 1.164], [4.156, 8.079, 8.615], [0.504, 0.406, 8.829], [1.671, 2.872, 4.214]]}}, "run_times": ["melt and quenches on learned NEPs in LAMMPS, and an anneal on PET-MAD-S 1.6, 6 runs (111 to 112 atoms): 4,381 to 4,760 s each on 4 vCPUs (Intel Xeon).", "r²SCAN+rVV10 relaxation in VASP, 6 runs (111 to 112 atoms): 315 to 632 s each on 16 vCPUs (AMD EPYC, Intel Xeon).", "r²SCAN response to a field in VASP, 4 runs (111 atoms): 492 to 1,053 s each on 16 vCPUs (AMD EPYC, Intel Xeon).", "r²SCAN+rVV10 force constants in VASP, 4 runs (111 atoms): 331 to 637 s each on 16 vCPUs (AMD EPYC, Intel Xeon).", "r²SCAN+rVV10 elastic constants in VASP, 6 runs (111 to 112 atoms): 512 to 1,075 s each on 16 vCPUs (AMD EPYC, Intel Xeon).", "HSE06 levels in VASP, 4 runs (111 atoms): 40 to 73 s each on 16 vCPUs (AMD EPYC, Intel Xeon).", "r²SCAN optical spectrum in VASP, 4 runs (111 atoms): 165 to 195 s each on 16 vCPUs (AMD EPYC, Intel Xeon)."]}